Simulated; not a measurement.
{"formula": "Y5Co2Ag2", "space_group": "P-1", "property": "relaxed structure and formation energy", "method": {"name": "r²SCAN", "program": "dft", "known_error": "On magnetic metals in our tests, it missed measured formation enthalpies by 0.08 eV per atom and volumes by 2% on average. Its competing phases and elements may have used any of our builds. Put on one zero, their energies agreed within 0.13 meV per atom in nine of ten, but about one magnetic run in fifty ended in another state."}, "notes": ["A learned potential took the relaxation's first steps, and DFT finished it. No distortion of lower symmetry was looked for, except any that an order of spins or orbitals brings, so the crystal may be unstable against one.", "The hull is built from a list of measured and predicted phases of these elements, in the same method. Most of those were relaxed by a learned potential and then loosely by DFT, which in a few left the potential's cell as it was.", "In our tests the cohesive energies of 22 transition metals missed by 0.4 eV per atom on average, and a compound carries its elements' errors in proportion.", "The states at the Fermi level are averaged over about 0.1 eV.", "A label such as Y1 counts that element's sites, in the structure's order.", "The formation energy is relative to hcp Y (ferromagnetic in r²SCAN, unlike the real metal; the moments lower that metal by about 40 meV per Y atom), ferromagnetic fcc Co (lower in r²SCAN than its usual form) and fcc Ag.", "Our list of phases has no other structure of this formula, so none was compared.", "r²SCAN puts the magnetic metals Cr, Fe and Co too low in energy beside many of their compounds, so one that has been made can seem unstable, most of all where that element is among its competing phases. In our tests, the formation energies of CoSb, Co₂P, Zr₂Co, HfCo₂, FeGe, FeSi and Cr₃Si lay about 0.1 to 0.2 eV per atom above measured ones, but those of Pt's alloys with Cr or Fe (CrPt₃, FePt, FePt₃ and Fe₃Pt) lay about as far below.", "r²SCAN can give a metal moments that are too large, or that the real one lacks, and can choose the wrong order."], "structure": {"cell": {"a": 7.193, "b": 7.318, "c": 8.632, "alpha": 89.84, "beta": 68.73, "gamma": 89.01}, "sites": [["Y", "1a", 0, 0, 0], ["Y", "1e", 0.5, 0.5, 0], ["Y", "2i", 0.0612, 0.682, 0.271], ["Y", "2i", 0.2157, 0.1861, 0.2463], ["Y", "2i", 0.2851, 0.6811, 0.7549], ["Y", "2i", 0.4357, 0.1793, 0.7302], ["Co", "2i", 0.1064, 0.3913, 0.9965], ["Co", "2i", 0.397, 0.8918, 0.998], ["Ag", "2i", 0.177, 0.9779, 0.5602], ["Ag", "2i", 0.3188, 0.4855, 0.439]], "relaxed_in": "r²SCAN", "before_relaxation": {"source": "a calculated one from the Alexandria database", "space_group": "Cmce", "cell": {"a": 16.113, "b": 7.211, "c": 7.297}, "sites": [["Y", "4a", 0, 0, 0], ["Y", "16g", 0.1256, 0.1815, 0.3172], ["Co", "8f", 0, 0.1079, 0.6106], ["Ag", "8d", 0.2199, 0, 0]]}}, "values": {"formation_energy_eV_per_atom": -0.135, "energy_above_hull_meV_per_atom": 62, "cohesive_energy_eV_per_atom": 4.11, "band_gap_eV": 0.0, "states_at_fermi_level_per_eV_per_atom": 0.82, "unenhanced_sommerfeld_coefficient_mJ_per_K2_per_mol_of_atoms": 1.93, "density_g_per_cm3": 6.1, "volume_Å3_per_atom": 23.52, "magnetic_order": "antiferromagnetic", "kind_of_order_is_decided_in_this_method": true, "net_moment_μB_per_formula_unit": 0.0, "dimensions_of_bonding": 3, "is_polar": false, "nearest_neighbours_Å": {"Co–Co": 2.17, "Y–Co": 2.87, "Y–Ag": 2.97}, "neighbours": {"Y1 and Y2": "4 Co at 2.94 to 2.97 Å, 8 Y at 3.29 to 3.46 Å and 2 Ag at 3.53 to 3.54 Å", "Y3": "3 Co (1 at 3.02, 1 at 3.11 and 1 at 3.12 Å), 4 Ag (3 at 3.05 to 3.22 and 1 at 3.64 Å) and 7 Y at 3.42 to 3.85 Å", "Y4": "3 Co (1 at 2.87, 1 at 2.95 and 1 at 2.97 Å), 3 Ag (1 at 2.98, 1 at 3.01 and 1 at 3.03 Å) and 7 Y at 3.31 to 3.85 Å", "Y5": "3 Co (1 at 2.91, 1 at 2.94 and 1 at 2.95 Å), 3 Ag (1 at 2.97, 1 at 3.00 and 1 at 3.01 Å) and 2 Y at 3.29 and 3.30 Å", "Y6": "3 Co (2 at 3.04 and 1 at 3.06 Å), 4 Ag (3 at 3.09 to 3.20 and 1 at 3.67 Å) and 7 Y at 3.43 to 3.80 Å", "Co1 and Co2": "1 Co at 2.17 to 2.20 Å and 8 Y at 2.87 to 3.12 Å", "Ag1 and Ag2": "8 Y at 2.97 to 3.67 Å and 1 Ag at 3.09 to 3.16 Å"}, "lowest_mixture_of_other_formulas": [{"formula": "YCo", "space_group": "R-3m", "share_of_atoms": 0.444, "formation_energy_eV_per_atom": -0.116, "structure_is_from": "the Materials Project"}, {"formula": "Y2Ag", "space_group": "Pnma", "share_of_atoms": 0.333, "formation_energy_eV_per_atom": -0.221, "structure_is_by_analogy": true}, {"formula": "YAg", "space_group": "Pm-3m", "share_of_atoms": 0.222, "formation_energy_eV_per_atom": -0.323, "structure_is_from": "the Materials Project"}], "energy_above_that_mixture_meV_per_atom": 62}, "notes_on_the_results": {"notes": ["The crystal's relaxation began in space group Cmce with 18 atoms in the primitive cell, and didn't keep that symmetry."]}, "run_times": {"relaxation_and_ground_state": ["The learned potential PET-OMat, first guess at the structure, which DFT may not use (18 atoms): 8 s on 4 vCPUs (AMD EPYC).", "r²SCAN single point, 2 runs (18 atoms): 32 s (36 k-points, spin-polarised) and 58 s (90 k-points, light settings) on 4 vCPUs (Intel Xeon).", "r²SCAN single point, 15 runs (spin-polarised): from 17 s (18 atoms, 96 k-points, light settings) to 2.9 min (36 atoms, 150 k-points) on 16 vCPUs, summing to 17 min.", "r²SCAN relaxation, 4 runs (spin-polarised): from 80 s (18 atoms, 96 k-points, 5 steps) to 11 min (36 atoms, 60 k-points, 8 steps) on 16 vCPUs, summing to 28 min.", "r²SCAN single point, 4 runs (spin-polarised, light settings): from 2.5 min (36 atoms, 48 k-points) to 6.2 min (36 atoms, 72 k-points) on 16 vCPUs (Intel Xeon), summing to 19 min.", "r²SCAN single point with band energies (36 atoms, 150 k-points, bands at 189 k-points, spin-polarised): 14 min on 16 vCPUs (Intel Xeon).", "Together these used 21 vCPU-hours."]}}